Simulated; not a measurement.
{"formula": "Mg(ClO4)2·4H2O", "space_group": "C2/m", "property": "Bader charges", "method": {"name": "r²SCAN+rVV10, with Bader's analysis of the density", "program": "our DFT code", "known_error": "In our tests on over 100 crystals, our DFT code's and VASP's mean charges of an element differed by 0.01 e in the median, and by about 0.3 e at most, in perchlorates, where our DFT code's match a calculation with all the electrons."}, "notes": ["Sites are numbered by element in the order of the structure's list, and are given only where an element's atoms differ by 0.05 e or more.", "A Bader charge is not an oxidation state: in a salt it's usually smaller, and in an alloy it also counts how the atoms share the space.", "Our own script averages the atoms' charges, and gives any maximum of the density on a bond between two like atoms of a non-metal or metalloid to those atoms.", "The remaining notes are on the crystal's structure and ground state.", "In a crystal of molecules, the gap in r²SCAN+rVV10 was typically 35 to 45% narrower than by G₀W₀ in our tests."], "structure": {"cell": {"a": 10.872, "b": 7.788, "c": 6.059, "beta": 112.23}, "sites": [["Mg", "2a", 0, 0, 0], ["H", "8j", 0.0483, 0.3303, 0.1342], ["H", "8j", 0.1513, 0.1, 0.7568], ["Cl", "4i", 0.3013, 0, 0.4049], ["O", "4g", 0, 0.2567, 0], ["O", "4i", 0.1268, 0, 0.8252], ["O", "4i", 0.1568, 0, 0.3382], ["O", "4i", 0.3588, 0, 0.6654], ["O", "8j", 0.1587, 0.3483, 0.6836]], "relaxed_in": "r²SCAN+rVV10", "starting_structure": "a measured one from the Crystallography Open Database"}, "values": {"mean_charges_e": {"Mg": 1.79, "H": 0.64, "Cl": 3.38, "O": -1.14}, "charges_of_unlike_sites_e": {"O1": -1.29, "O2": -1.27, "O3": -1.08, "O4": -1.06, "O5": -1.07}, "mean_basin_volumes_Å3": {"Mg": 4.5, "H": 2.0, "Cl": 5.3, "O": 17.1}}, "ground_state": {"method": "r²SCAN+rVV10", "program": "our DFT code", "energy_above_hull_meV_per_atom": 36, "magnetic_order": "none"}, "notes_on_the_results": {"notes": ["The remaining notes are on the crystal's structure and ground state.", "Its volume ends 6% smaller than in the measured structure from which it began. The calculation leaves out thermal and zero-point expansion."]}, "run_times": {"this_property": ["Our DFT code, r²SCAN+rVV10 single point with Bader charges (23 atoms, 175 k-points): 10 s on 16 vCPUs (AMD EPYC)."]}}